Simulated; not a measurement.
{"formula": "Ag6MgS4", "space_group": "P4_2/nmc", "property": "relaxed structure and formation energy", "method": {"name": "r²SCAN", "program": "dft", "known_error": "On compounds other than oxides and halides in our tests, it missed measured formation enthalpies by 0.06 eV per atom and volumes by 1.6% on average. Its competing phases and elements may have used any of our builds. Put on one zero, their energies agreed within 0.13 meV per atom in nine of ten, but about one magnetic run in fifty ended in another state."}, "notes": ["A learned potential took the relaxation's first steps, and DFT finished it. No distortion of lower symmetry was looked for, except any that an order of spins or orbitals brings, so the crystal may be unstable against one.", "The hull is built from a list of measured and predicted phases of these elements, in the same method. Most of those were relaxed by a learned potential and then loosely by DFT, which in a few left the potential's cell as it was.", "In our tests the cohesive energies of 22 transition metals missed by 0.4 eV per atom on average, and a compound carries its elements' errors in proportion.", "A label such as Ag1 counts that element's sites, in the structure's order.", "The formation energy is relative to fcc Ag, hcp Mg and orthorhombic S₈.", "Our list of phases has no other structure of this formula, so none was compared.", "r²SCAN puts Cu's and Ag's filled d levels too high, so such a compound's gap is typically 0.6 to 1.1 eV too narrow, and can close."], "values": {"formation_energy_eV_per_atom": -0.359, "energy_above_hull_meV_per_atom": 49, "cohesive_energy_eV_per_atom": 3.15, "band_gap_eV": 0.97, "gap_is_direct": false, "least_direct_gap_eV": 1.01, "density_g_per_cm3": 5.6, "volume_Å3_per_atom": 21.57, "magnetic_order": "none", "dimensions_of_bonding": 3, "is_polar": false, "nearest_neighbours_Å": {"Ag–S": 2.36, "Mg–S": 2.41}, "neighbours": {"Ag1": "2 S at 2.36 Å (155° apart)", "Ag2": "4 S (2 at 2.47 and 2 at 3.12 Å, the nearest two 141° apart) and 4 Ag (2 at 3.17 and 2 at 3.26 Å)", "Mg": "4 S at 2.41 Å [MgS₄ tetrahedron]", "S": "5 Ag (1 at 2.36, 2 at 2.47 and 2 at 3.12 Å) and 1 Mg at 2.41 Å"}, "shortest_distances_of_other_pairs_Å": {"Ag–Mg": 3.84}, "lowest_mixture_of_other_formulas": [{"formula": "Ag2S", "space_group": "Cmcm", "share_of_atoms": 0.818, "formation_energy_eV_per_atom": -0.125, "structure_is_from": "the Materials Project"}, {"formula": "MgS", "space_group": "Fm-3m", "share_of_atoms": 0.182, "formation_energy_eV_per_atom": -1.677, "structure_is_from": "the Materials Project"}], "energy_above_that_mixture_meV_per_atom": 49}, "structure": {"origin_choice": 2, "cell": {"a": 8.594, "c": 6.424}, "sites": [["Ag", "4d", 0.25, 0.25, 0.1167], ["Ag", "8f", 0.5659, 0.4341, 0.25], ["Mg", "2a", 0.75, 0.25, 0.75], ["S", "8g", 0.25, 0.5184, 0.0386]], "relaxed_in": "r²SCAN", "before_relaxation": {"source": "a calculated one from the Alexandria database", "space_group": "P4_2/nmc", "origin_choice": 2, "cell": {"a": 8.676, "c": 6.499}, "sites": [["Ag", "4d", 0.25, 0.25, 0.1084], ["Ag", "8f", 0.5704, 0.4296, 0.25], ["Mg", "2a", 0.75, 0.25, 0.75], ["S", "8g", 0.25, 0.5189, 0.0382]]}}, "notes_on_the_results": {"notes": ["Through its 2 S, Ag1 shares corners with 8 Ag (Ag–S–Ag 71 to 109°) and 2 Mg. Through its 4 S, Ag2 shares edges with 2 Ag and 1 Mg, and corners with 12 Ag (Ag–S–Ag 71 to 157°) and 2 Mg. Through its 4 S, Mg shares edges with 4 Ag, and corners with 12 Ag.", "The relaxed crystal is itself among the listed phases, one from Alexandria.", "No moments survive from a start with parallel spins.", "The band gap is indirect, from a point near k = (0, 0, 0.25) to Γ. At their nearest, the two edges' k-points lie 0.24 Å⁻¹ apart. The least direct gap lies at Γ. Here k is in the reciprocal axes of the conventional cell."]}, "run_times": {"relaxation_and_ground_state": ["The learned potential PET-MAD, first guess at the structure, which DFT may not use (22 atoms): 19 s on 4 vCPUs (AMD EPYC).", "r²SCAN single point, 3 runs (22 atoms): from 22 s (72 k-points) to 34 s (128 k-points) on 4 vCPUs (AMD EPYC), summing to 82 s.", "r²SCAN relaxation (22 atoms, 54 k-points, 8 steps): 18 s on 16 vCPUs (AMD EPYC).", "r²SCAN single point with band energies (22 atoms, 54 k-points, bands at 55 k-points): 28 s on 16 vCPUs (AMD EPYC).", "r²SCAN single point with band energies (22 atoms, 54 k-points, bands at 9 k-points): 27 s on 4 vCPUs (AMD EPYC).", "Together these used 21 vCPU-minutes."]}}